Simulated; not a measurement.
{"formula": "Ti2Pd3In2", "space_group": "R-3m", "property": "magnetic ground state among collinear orders", "method": {"name": "r²SCAN", "program": "dft", "known_error": "On metals with no moment on V to Ni or in an f shell in our tests, it told rightly whether a magnet has a net moment or is an antiferromagnet in 4 of 7, gave moments to 7 of 18 that have no magnetic order, and made weak magnets' moments several times too large. Its competing phases and elements may have used any of our builds. Put on one zero, their energies agreed within 0.13 meV per atom in nine of ten, but about one magnetic run in fifty ended in another state."}, "notes": ["The moments are spins alone, and a site's is that within a sphere whose radius is about 0.4 of its atom's shortest bond."], "caution": "Some of these results are doubtful; see the notes after them.", "structure": {"cell": {"a": 4.481, "c": 21.742}, "sites": [["Ti", "6c", 0, 0, 0.3801], ["Pd", "3a", 0, 0, 0], ["Pd", "6c", 0, 0, 0.2606], ["In", "6c", 0, 0, 0.1302]], "relaxed_in": "r²SCAN", "starting_structure": "a calculated one from the Alexandria database"}, "values": {"magnetic_order": "antiferromagnetic", "kind_of_order_is_decided_in_this_method": false, "net_moment_μB_per_formula_unit": 0.0, "site_moments_μB": {"Ti": [0.34, -0.34]}, "list_of_orders": [{"order": "the ground state's order (spins opposed in all of the Ti–Ti pairs at 3.29 Å)", "energy_meV_per_magnetic_atom": -2.0}, {"order": "no moments", "energy_meV_per_magnetic_atom": 0}]}, "ground_state": {"method": "r²SCAN", "program": "dft", "energy_above_hull_meV_per_atom": 83}, "notes_on_the_results": {"notes": ["By their coarse meshes of k-points, the list's energies can be several meV off.", "The magnetic order is undecided, since the lowest states are too close to rank with confidence. The values are for one of them. Spins are opposed in all of the Ti–Ti pairs at 3.29 Å and in none at 4.48 Å. The spins form alternating (001) layers, 2.0 to 5.2 Å apart. Only some starts reach its moments, and DFT often gives such a metal moments that the real one lacks, so this one's may not be real.", "This is the lowest state found from ten collinear starts. The list's distances and energies, per Ti, are from rougher runs with fewer k-points, on the structure relaxed from parallel spins. With the two compared states relaxed and with the full k-points, this state lies 2.2 meV per Ti below the state without moments."]}}